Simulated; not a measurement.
{"formula": "Hf2ZrPd9", "space_group": "P4/mmm", "property": "orbital make-up of the electronic states", "method": {"name": "r²SCAN, with Löwdin's projections of the states", "program": "our DFT code", "known_error": "In our tests on 61 crystals, our DFT code and VASP agreed within 0.05 eV on a centre and 1 point on a share nine times in ten, but another choice of orbitals often changes a share by 10 to 60% of itself, and typically moves a centre by 0.1 eV, or by 0.3 for an early metal's d and 0.7 for a metal's p."}, "notes": ["Our DFT code projects the states on free atoms' orbitals, made orthogonal by Löwdin's method, and our own script averages over energy, so counts and shares are approximate.", "A shell's centre is the mean energy of the middle 80% of its filled states, over all its element's atoms, and its marks are the means around their 10% and 90% points. Its count includes its share of the bonds, so a formally empty shell has one too.", "Energies are from the Fermi level, and states are counted down to −12 eV, or −17 for Hf 5d and Zr 4d. A shell may have gaps between its marks, so its centre is a mean and needn't be a level. Weight in a distant band can pull a mark far out, and the centre too.", "Densities of states are of both spins, and are converged to about 5%, except beside narrow peaks and in dips. Those at the Fermi level are averaged over about 0.1 eV, so beside a steep edge they take in its tail.", "These states are calculated without spin–orbit coupling, which would split Hf 5d."], "caution": "Some of these results are doubtful; see the notes after them.", "structure": {"cell": {"a": 3.986, "c": 11.963}, "sites": [["Hf", "2g", 0, 0, 0.3335], ["Zr", "1a", 0, 0, 0], ["Pd", "1c", 0.5, 0.5, 0], ["Pd", "2e", 0, 0.5, 0.5], ["Pd", "2h", 0.5, 0.5, 0.3339], ["Pd", "4i", 0, 0.5, 0.1678]], "relaxed_in": "r²SCAN", "starting_structure": "a calculated one from the Alexandria database"}, "values": {"filled_shells": {"Hf 5d": {"electrons_per_atom": 2.7, "centre_eV": -4.36, "lower_mark_eV": -6.4, "upper_mark_eV": -1.8}, "Zr 4d": {"electrons_per_atom": 2.8, "centre_eV": -4.24, "lower_mark_eV": -6.3, "upper_mark_eV": -1.7}, "Pd 4d": {"electrons_per_atom": 9.2, "centre_eV": -4.36, "lower_mark_eV": -6.1, "upper_mark_eV": -2.5}}, "states_at_the_fermi_level_per_eV_per_atom": 0.2, "mean_states_per_eV_per_atom_in_ranges_from_the_fermi_level": {"−1.5 to 0 eV": 0.077, "−0.3 to 0 eV": 0.078, "0 to 0.3 eV": 0.79, "0 to 1.5 eV": 1.16}, "shares_at_the_fermi_level_percent": {"Zr 4d": 23, "Hf 5d": 21, "Pd 4d": 16, "the rest": 40}, "states_at_the_fermi_level_per_eV_per_atom_of_its_element": {"Hf 5d": 0.26, "Zr 4d": 0.57, "Pd 4d": 0.043}}, "ground_state": {"method": "r²SCAN", "program": "our DFT code", "energy_above_hull_meV_per_atom": 20, "magnetic_order": "none"}, "notes_on_the_results": {"notes": ["Within 1.5 eV of the Fermi level the density of states, per eV and atom and averaged over about 0.1 eV, is highest (2.16) at +0.45 eV. It stays above half of that from +0.23 to +1.03 eV. Within 1.5 eV of the Fermi level it is lowest (0.033) at −0.35 eV.", "The rest of the states lies in shells that aren't named, such as most elements' outer s, or in no orbital, as between the atoms. At the Fermi level it is so large that the named shells are a poor description. Most metals' empty p shells aren't projected on, so their neighbours' counts and shares take in part of that weight."]}, "run_times": {"this_property": ["Our DFT code, r²SCAN single point with density of states (12 atoms, 243 k-points, 1,734-point k-mesh for the density of states): 44 s on 16 vCPUs (Intel Xeon)."]}}